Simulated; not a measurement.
{"formula": "CaZnGe", "space_group": "P-6m2", "property": "phonon-limited electrical resistivity", "method": {"name": "Harmonic phonons and their coupling to the electrons by linear response in r²SCAN, without spin–orbit coupling, and then the Boltzmann equation, whose result our own script scales to the converged plasma energy", "program": "dft", "known_error": "In our tests it gave 0.35 to 1.6 times the measured resistivities of 37 compounds, and typically 0.85 times."}, "notes": ["The mesh of phonons stands for a supercell 13 Å wide. The electrons' smearing of 0.4 eV, with which the phonons were calculated, can hide a weak charge-density wave. For the sums over the Fermi surface, the phonons and their coupling were interpolated onto a much denser mesh.", "The resistivity that is given without an axis is the inverse of the conductivity's mean over directions, the mean free path is a mean too, and the plasma energy a root mean square.", "In our tests on 20 superconductors, λ in r²SCAN was typically 1.5 times the value inferred from experiment."], "caution": "Some of these results are doubtful; see the notes after them.", "values": {"resistivity_300K_microohm_cm": 120, "resistivity_by_axis_300K_microohm_cm": {"a": 88, "c": 350}, "resistivity_rise_300K_percent_per_K": 0.35, "resistivity_77K_microohm_cm": 22, "resistivity_of_8nm_wire_along_best_of_three_axes_300K_microohm_cm": 130, "current_weighted_mean_free_path_300K_nm": 6.6, "drude_lifetime_300K_fs": 8.5, "electronic_thermal_conductivity_by_wiedemann_franz_300K_W_per_m_K": 6.2, "plasma_energy_eV": 2.2, "plasma_energy_by_axis_eV": {"a": 2.5, "c": 1.3}, "root_mean_square_fermi_speed_1e6_m_per_s": 0.36, "states_of_both_spins_at_fermi_level_per_eV_per_atom": 0.32, "electron_phonon_coupling_lambda": 0.5, "transport_electron_phonon_coupling": 0.57, "phonon_energy_below_which_half_of_the_transport_coupling_lies_meV": 10, "phonon_energy_below_which_half_of_the_resistivity_at_77K_lies_meV": 9.3}, "structure": {"cell": {"a": 4.229, "c": 12.68}, "sites": [["Ca", "1a", 0, 0, 0], ["Ca", "2g", 0, 0, 0.3347], ["Zn", "1d", "1/3", "2/3", 0.5], ["Zn", "2i", "2/3", "1/3", 0.1663], ["Ge", "1f", "2/3", "1/3", 0.5], ["Ge", "2h", "1/3", "2/3", 0.1718]], "relaxed_in": "r²SCAN", "starting_structure": "a calculated one from the Open Quantum Materials Database"}, "ground_state": {"method": "r²SCAN", "program": "dft", "energy_above_hull_meV_per_atom": 19, "magnetic_order": "none"}, "notes_on_the_results": {"notes": ["The density of states is averaged over much less than 0.1 eV, and a mean over that range differs from it.", "In μΩ cm, the resistivity is 1207 times the transport coupling, λ_tr, over the square of the plasma energy in eV, times 0.97 for how fully 300 K excites the phonons, and times 0.86 for the rest: the current favours the states that scatter least, and the bands change within kT of the Fermi level. The rise with temperature and the value at 77 K are by Ziman's formula, which at 77 K lay 10 to 80% above the full Boltzmann equation in our tests.", "The wire is a square one along a, the best of three directions at right angles, whose walls scatter every electron diffusely. Wires in other directions may differ: in our two tests on cubic metals, they gave up to 7% more in NiAl, and about twice as much in ReO₃.", "The mean free path isn't scaled to the converged plasma energy, and its convergence with the mesh for the Fermi surface wasn't checked. With an eighth of the points on the mesh for the Fermi surface, the resistivity comes out 1% lower, and the wire's differs by under 1%. The full mesh's density of states is within 3% of the converged one. The phonons' own mesh wasn't refined. The phonons were calculated directly at none of the wavevectors that would double the primitive cell, so an instability there could be missed.", "The Fermi level lies on a narrow peak, where the density of states is 41% above its mean over about 0.2 eV either way. The smeared phonons don't feel that peak, and scattering would wash it out, so λ may be too high.", "The remaining notes are on the crystal's structure and ground state.", "The crystal lies 19 meV per atom above another structure of this formula, one from the Materials Project in space group P6_3/mmc."]}, "run_times": {"this_property": ["r²SCAN single point, 2 runs (9 atoms): 12 s (72 k-points) and 35 s (576 k-points) on 4 vCPUs (Intel Xeon).", "r²SCAN relaxation (9 atoms, 243 k-points, 2 steps): 20 s on 4 vCPUs (Intel Xeon).", "r²SCAN DFPT electron–phonon coupling with its ground state, Boltzmann resistivity and Eliashberg equations (9 atoms, 243 k-points, 9-point q-mesh, 4,608-point fine k- and q-mesh): 22 min on 60 vCPUs (Intel Xeon).", "Together these used 22 vCPU-hours."]}}